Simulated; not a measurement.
{"formula": "SrMgAg", "space_group": "Pnma", "property": "orbital make-up of the electronic states", "method": {"name": "r²SCAN, with Löwdin's projections of the states", "program": "our DFT code", "known_error": "In our tests on 61 crystals, our DFT code and VASP agreed within 0.05 eV on a centre and 1 point on a share nine times in ten, but another choice of orbitals often changes a share by 10 to 60% of itself, and typically moves a centre by 0.1 eV, or by 0.3 for an early metal's d and 0.7 for a metal's p."}, "notes": ["Our DFT code projects the states on free atoms' orbitals, made orthogonal by Löwdin's method, and our own script averages over energy, so counts and shares are approximate.", "A shell's centre is the mean energy of the middle 80% of its filled states, over all its element's atoms, and its marks are the means around their 10% and 90% points. Its count includes its share of the bonds, so a formally empty shell has one too.", "Energies are from the Fermi level, and states are counted down to −12 eV. A shell may have gaps between its marks, so its centre is a mean and needn't be a level. Weight in a distant band can pull a mark far out, and the centre too.", "Densities of states are of both spins, and are converged to about 5%, except beside narrow peaks and in dips. Those at the Fermi level are averaged over about 0.1 eV, so beside a steep edge they take in its tail.", "The empty d shell of Sr is projected on for the shares, and not for the counts.", "The d shell of Sr is wide enough to take in part of the neighbours' states, so its weight at the Fermi level can be too high."], "caution": "Some of these results are doubtful; see the notes after them.", "structure": {"cell": {"a": 7.833, "b": 4.688, "c": 9.098}, "sites": [["Sr", "4c", 0.0355, 0.25, 0.1779], ["Mg", "4c", 0.1341, 0.25, 0.5582], ["Ag", "4c", 0.2739, 0.25, 0.8765]], "relaxed_in": "r²SCAN", "starting_structure": "a calculated one from the Open Quantum Materials Database"}, "values": {"filled_shells": {"Ag 4d": {"electrons_per_atom": 9.9, "centre_eV": -5.08, "lower_mark_eV": -5.3, "upper_mark_eV": -4.9}}, "states_at_the_fermi_level_per_eV_per_atom": 0.57, "mean_states_per_eV_per_atom_in_ranges_from_the_fermi_level": {"−1.5 to 0 eV": 0.42, "−0.3 to 0 eV": 0.62, "0 to 0.3 eV": 0.5, "0 to 1.5 eV": 0.64}, "shares_at_the_fermi_level_percent": {"Sr 4d": 46, "Ag 4d": 2, "the rest": 52}, "states_at_the_fermi_level_per_eV_per_atom_of_its_element": {"Sr 4d": 0.8, "Ag 4d": 0.027}}, "ground_state": {"method": "r²SCAN", "program": "our DFT code", "energy_above_hull_meV_per_atom": 0, "magnetic_order": "none"}, "notes_on_the_results": {"notes": ["Within 1.5 eV of the Fermi level the density of states, per eV and atom and averaged over about 0.1 eV, is highest (0.88) at +1.00 eV. Within 1.5 eV of the Fermi level it is lowest (0.31) at −1.00 eV.", "The rest of the states lies in shells that aren't named, such as most elements' outer s, or in no orbital, as between the atoms. At the Fermi level it is so large that the named shells are a poor description. Most metals' empty p shells aren't projected on, so their neighbours' counts and shares take in part of that weight."]}, "run_times": {"this_property": ["Our DFT code, r²SCAN single point with density of states, 2 runs (12 atoms, 160 k-points, 1,008-point k-mesh for the density of states): 34 to 41 s each on 16 vCPUs (AMD EPYC).", "Of these, the runs added for the analysis of the shells (methods run: r²SCAN) used 9.1 vCPU-minutes.", "Of these, the runs added for the analysis of the Fermi level (methods run: r²SCAN) used 11 vCPU-minutes.", "A calculation may also rest on runs that weren't added for it."]}}